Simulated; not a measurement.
{"formula": "Ho2Si4CN6", "space_group": "P2_1/c", "property": "point defect", "of": {"defect": "Si vacancy", "site": ["Si", "4e", 0.1786, 0.2269, 0.6589]}, "method": {"name": "HSE06 supercell at one k-point, with the atoms held where r²SCAN left them after a search in PBEsol, and corrected for its size", "program": "VASP 6.6.1, with our DFT code for the band gap and the permittivities, and pydefect 0.10.1 for the correction"}, "notes": ["At a charge of −2 or above, the vacancy's holes can bond the anions around it in many ways. So further starting structures brought those anions together, or moved one towards the empty site. The most promising new structures, if any, were also relaxed in r²SCAN, and count where it finds them clearly lower. A still lower one isn't ruled out.", "The remaining notes are on the crystal's structure and ground state.", "Ho is calculated as trivalent, with its 4f electrons held in the core, so their moment and levels are left out. Its PAW file is pslibrary's, regenerated with an added f projector that was set by agreement with VASP.", "The gap in r²SCAN is usually too narrow, but the 4f levels that are left out, above all Pr's and Tb's, can really lie inside a wide gap, and make the real one narrower still."], "caution": "Some of these results are doubtful; see the notes after them.", "values": {"host_band_gap_eV": 4.42, "stable_charges": [4, 2, -3, -4], "transition_levels": [{"charges": "+4/+2", "above_valence_band_eV": 0.64, "below_conduction_band_eV": 3.78}, {"charges": "+2/-3", "above_valence_band_eV": 2.37, "below_conduction_band_eV": 2.05}, {"charges": "-3/-4", "above_valence_band_eV": 2.4, "below_conduction_band_eV": 2.03}]}, "structure": {"cell": {"a": 5.901, "b": 9.9, "c": 11.839, "beta": 119.6}, "sites": [["Ho", "4e", 0.1552, 0.0877, 0.4175], ["Ho", "4e", 0.1707, 0.0669, 0.9057], ["Si", "4e", 0.1786, 0.2269, 0.6589], ["Si", "4e", 0.2974, 0.7046, 0.8234], ["Si", "4e", 0.3354, 0.7124, 0.5792], ["Si", "4e", 0.4957, 0.521, 0.2502], ["C", "4e", 0.475, 0.7089, 0.247], ["N", "4e", 0.0056, 0.2099, 0.0014], ["N", "4e", 0.021, 0.2388, 0.2466], ["N", "4e", 0.2023, 0.0532, 0.6362], ["N", "4e", 0.2561, 0.5348, 0.7769], ["N", "4e", 0.4409, 0.5445, 0.6009], ["N", "4e", 0.4598, 0.7126, 0.9902]], "relaxed_in": "r²SCAN", "starting_structure": "a calculated one from the Materials Project"}, "ground_state": {"method": "r²SCAN", "program": "our DFT code", "energy_above_hull_meV_per_atom": 0, "magnetic_order_without_4f_moments": "none"}, "notes_on_the_results": {"notes": ["Charges from +4 to −4 were calculated, in a supercell of 104 atoms whose images lie 11.5 Å apart. There, at one mean-value k-point, away from Γ, VASP relaxed 73 defect structures with PBEsol, and then, with r²SCAN, the best at each charge that the defect held. A relaxation stops, often at its first step in the second functional, once it is predicted to gain under 4 meV more in the first or 8 meV in the second, and that gain is counted. One that runs out of steps may have up to 50 meV left. The size correction (after Kumagai and Oba) uses a static permittivity of 14.0 to 18.9 by axis. Of three sites it is on the one that is lowest at a charge of −4, by 1.00 and 1.16 eV in PBEsol. Its other charges were started only there, and on another site its levels may differ. Of the four sites that Si has, only three were calculated.", "VASP then ran HSE06 on nine of the defect's structures and on the perfect cell, with the atoms held. Those are the states that were stable in r²SCAN or might become so, and the hybrid hasn't tested any other charge. The valence-band top is the perfect cell's highest level, moved by r²SCAN's step from its k-point to the true top, and the gap of 4.4 eV is HSE06's by our DFT code. The 4f electrons of Ho are held in the core, so any band edge, level or trapping that they would bring is left out.", "As the Fermi level rises through the gap, the defect's charge goes from +4 to +2, then −3, then −4. (+4/+2) lies 0.64 eV above the valence-band top and 3.78 eV below the conduction-band bottom. It takes more than one electron at once (negative U), and there the charge +3 lies 0.15 eV higher. (+2/−3) lies 2.37 eV above the valence-band top and 2.05 eV below the conduction-band bottom. It takes more than one electron at once (negative U), and there the charge +1 lies 0.32 eV higher, 0 lies 0.96 eV higher, −1 lies 0.84 eV higher and −2 lies 0.41 eV higher. (−3/−4) lies 2.40 eV above the valence-band top and 2.03 eV below the conduction-band bottom.", "Counting from the valence-band top, the study from r²SCAN's energies, in the same gap, has (+4/+2) at 0.62 eV; (+2/−3) at 2.34 eV; (−3/−4) at 2.53 eV.", "At a charge of −4, its 3 nearest N (at first 1.74 Å away) move about 0.3 Å outwards, and its nearest C (at first 1.89 Å away) moves about 0.5 Å outwards. At a charge of −3, with one unpaired electron and 63% of the atoms' spin on one C, its 3 nearest N (at first 1.74 Å away) move about 0.25 Å outwards, and its nearest C (at first 1.89 Å away) moves about 0.3 Å outwards. At a charge of +2, one C atom nearby moves 2.5 Å, into the empty site, and then has 3 N at 1.38 Å. At a charge of +4, one C atom nearby moves 2.5 Å, into the empty site, and then has 3 N at 1.38 Å.", "At a charge of +2 and +4 it has in effect become C on Si's site beside a vacancy of C. No barrier to that change was calculated, so a plain vacancy may persist, with other levels. Only the nearest neighbours are listed, so longer bonds may be left out.", "HSE06 often makes so wide a gap too narrow, by a few tenths of an eV or, in the widest, by over 2 eV, so levels may lie further from one edge or both than is given, and one just inside the true gap may be missed."], "on_the_method": {"known_error": "This sort of defect wasn't checked systematically, but donors' levels deeper than 0.1 eV were 0.3 eV from measured ones on average, and anion vacancies' 0.5 eV."}}, "run_times": {"this_property": ["Our DFT code, r²SCAN single point (52 atoms, 16 k-points): 12 s on 16 vCPUs (Intel Xeon).", "Our DFT code, HSE06 single point with band energies (52 atoms, 8 k-points, bands at 2 k-points): 5.1 min on 16 vCPUs (Intel Xeon).", "Our DFT code, r²SCAN single point with band energies (52 atoms, 45 k-points, bands at 4 k-points): 22 s on 16 vCPUs (Intel Xeon).", "Our DFT code, r²SCAN DFPT Γ-point phonons, permittivity and Born charges with their ground state (52 atoms, 16 k-points, 72-point k-mesh for the field's response in a reduced basis): 91 min on 16 vCPUs (Intel Xeon).", "pydefect, finite-size charge corrections, 79 runs: 1 to 4 s each on 4 vCPUs, summing to 2.8 min.", "Its runs, timed or not, include those on the perfect crystal, and the semilocal search for the defect's structures."]}}